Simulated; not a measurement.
{"formula": "CaGeO3", "space_group": "I4_1/a", "property": "lattice thermal conductivity", "of": {"temperature_K": 300}, "method": {"name": "the phonons' Boltzmann equation with three-phonon, four-phonon and isotope scattering, and wave-like tunnelling between branches, on forces from r²SCAN", "program": "The DFT code, phono3py 4.13 and FourPhonon 1.3, with our own scripts for the force constants", "known_error": "In our test of r²SCAN near 300 K on 44 crystals that are bonded in three dimensions, it lay typically 13% above single crystals' measured values and 50% above polycrystals', and one in ten was off by a factor of 2."}, "notes": ["The conductivity is a mean over directions, for the perfect lattice as it is at 0 K, whether or not that survives to this temperature.", "The force constants were fitted to the forces in 36 randomly displaced supercells, with Born charges found by perturbation theory with r²SCAN.", "The strongest bonds set the cubic forces' share, which says little of a loosely held atom.", "The carriers' medians are weighted by the heat that each mode carries, and that of the free path needn't be the product of the other two. These medians follow whichever modes still carry the heat, so more scattering can raise them.", "Branches are counted from the lowest at each wavevector.", "The phonons' mesh has 90 wavevectors, and a listed mode's share of the heat is that of all its equivalent wavevectors together. The modes nearest Γ also stand for the longer waves that the mesh misses, so their shares, and those of the lowest frequencies, depend on the mesh.", "Tunnelling between branches is in the conductivity, and is left out of the shares of the heat and of the medians.", "An element's sites are numbered in the order in which the structure lists them.", "Wavevectors q are in the reciprocal axes of the conventional cell.", "The remaining notes are on the crystal's structure and ground state.", "The measured crystal that matches it was made under high pressure, and may be only metastable at normal pressure.", "The gap in r²SCAN is typically 20 to 30% too narrow, by our tests."], "structure": {"origin_choice": 2, "cell": {"a": 12.519, "c": 12.363}, "sites": [["Ca", "8c", 0, 0, 0], ["Ca", "8e", 0, 0.25, 0.373], ["Ca", "16f", 0.1244, 0.0034, 0.2473], ["Ge", "4a", 0, 0.25, 0.125], ["Ge", "4b", 0, 0.25, 0.625], ["Ge", "8d", 0, 0, 0.5], ["Ge", "16f", 0.1266, 0.0148, 0.7429], ["O", "16f", 0.0305, 0.0666, 0.8292], ["O", "16f", 0.0406, 0.1468, 0.5346], ["O", "16f", 0.0423, 0.4569, 0.3606], ["O", "16f", 0.0677, 0.3332, 0.0331], ["O", "16f", 0.1391, 0.4739, 0.5563], ["O", "16f", 0.1717, 0.0384, 0.0503]], "relaxed_in": "r²SCAN", "starting_structure": "a measured one from the Crystallography Open Database"}, "values": {"conductivity_W_per_m_K": 4.8, "conductivity_by_axis_W_per_m_K": {"a": 4.8, "b": 4.8, "c": 4.7}, "isotopically_pure_conductivity_W_per_m_K": 4.8, "conductivity_in_100_nm_grains_W_per_m_K": 3.3, "conductivity_by_axis_within_one_100_nm_grain_W_per_m_K": {"a": 3.3, "b": 3.3, "c": 3.2}, "frequency_below_which_heat_is_carried_in_100_nm_grains_cm-1": {"50%": 71, "90%": 189}, "percent_of_heat_by_the_lowest_three_branches_in_100_nm_grains": 59, "lattice_thermal_diffusivity_mm2_per_s": 1.9, "isochoric_heat_capacity_MJ_per_m3_K": 2.56, "heat_carriers": {"median_free_path_nm": 50, "median_speed_km_per_s": 3.7, "median_lifetime_ps": 11, "percent_of_heat_capacity_that_carries_half_the_heat": 0.38}, "frequency_below_which_heat_is_carried_cm-1": {"50%": 62, "90%": 141}, "percent_of_heat_by_frequency_cm-1": {"0 to 50": 35, "50 to 75": 34, "75 to 100": 15, "100 to 125": 5, "125 to 150": 2, "150 to 175": 2, "175 to 200": 2, "200 to 225": 1, "over 225": 4}, "percent_of_heat_by_branch": {"1": 23, "2": 28, "3": 21, "4": 9, "5": 2, "6": 1, "7 to 240": 16}, "modes_that_carry_the_most_heat": [{"branch": 3, "at": "q = (1/3, 0, 1/5)", "equivalent_wavevectors": 8, "frequency_cm-1": 71, "speed_km_per_s": 6.5, "lifetime_ps": 10, "percent_of_heat": 7.0}, {"branch": 3, "at": "q = (1/3, 0, 0)", "equivalent_wavevectors": 4, "frequency_cm-1": 63, "speed_km_per_s": 6.8, "lifetime_ps": 14, "percent_of_heat": 7.0}, {"branch": 2, "at": "q = (1/3, 0, 0)", "equivalent_wavevectors": 4, "frequency_cm-1": 34, "speed_km_per_s": 4.0, "lifetime_ps": 36, "percent_of_heat": 6.3}, {"branch": 2, "at": "q = (1/3, 0, 1/5)", "equivalent_wavevectors": 8, "frequency_cm-1": 43, "speed_km_per_s": 4.1, "lifetime_ps": 21, "percent_of_heat": 5.9}, {"branch": 1, "at": "q = (1/3, 0, 1/5)", "equivalent_wavevectors": 8, "frequency_cm-1": 38, "speed_km_per_s": 3.7, "lifetime_ps": 24, "percent_of_heat": 5.3}, {"branch": 1, "at": "q = (1/3, 0, 0)", "equivalent_wavevectors": 4, "frequency_cm-1": 32, "speed_km_per_s": 3.5, "lifetime_ps": 30, "percent_of_heat": 4.0}, {"branch": 3, "at": "q = (0, 0, 1/5)", "equivalent_wavevectors": 2, "frequency_cm-1": 39, "speed_km_per_s": 7.2, "lifetime_ps": 29, "percent_of_heat": 3.9}, {"branch": 2, "at": "q = (1/3, 1/3, 1/5)", "equivalent_wavevectors": 8, "frequency_cm-1": 55, "speed_km_per_s": 3.9, "lifetime_ps": 12, "percent_of_heat": 2.7}], "heat_capacity_weighted_anharmonic_linewidth_percent_of_frequency": 1.4, "cubic_forces_at_classical_thermal_displacements_percent_of_harmonic": 15, "four_phonon_percent_of_heat_carrying_phonons_scattering": 4, "tunnelling_percent_of_conductivity": 17}, "ground_state": {"method": "r²SCAN", "program": "dft", "energy_above_hull_meV_per_atom": 0, "magnetic_order": "none"}, "notes_on_the_results": {"notes": ["The conductivity would be 4% higher without four-phonon scattering, and unchanged in the relaxation-time approximation.", "Our own correction for the longest sound waves, which phono3py's mesh samples poorly, gives 17% of the conductivity.", "The grains' walls are taken to scatter every phonon. The conductivity in grains includes 0.83 W/(m K) of tunnelling, which was calculated again with the walls' scattering added to the modes' widths. The values by axis within one grain include tunnelling.", "Tunnelling isn't calculated again for the mean values without four-phonon scattering and with one isotope of each element, but is held at 0.83 W/(m K).", "By the fitted force constants, the lowest optical mode at Γ is 95 cm⁻¹, with 46% of its kinetic energy on Ge (19% on Ge4 and 13% on Ge3), 30% on Ca (12% on Ca2 and 10% on Ca1) and 23% on O; and the lowest mode of the waves that double the cell, at q = (1/2, 0, 1/2), is 62 cm⁻¹, moving the atoms mostly perpendicular to c, with 52% of its kinetic energy on Ge (25% on Ge4 and 17% on Ge3), 28% on O and 20% on Ca (11% on Ca3). A mode can be low because its atoms are heavy, so these shares needn't show which atom is held most loosely.", "A separate calculation of its harmonic spectrum, by frozen waves, found no imaginary mode at its own wavevectors."]}, "run_times": {"this_property": ["Drawing of randomly displaced supercells: 9 s on 4 vCPUs (AMD EPYC).", "r²SCAN single point, 15 runs: from 47 s to 3.3 min (both of those: 400 atoms, 1 k-point) on 16 vCPUs, summing to 26 min.", "r²SCAN single point, 22 runs: from 45 s (240 atoms, 1 k-point) to 4.6 min (240 atoms, 2 k-points) on 4 vCPUs, summing to 48 min.", "r²SCAN single point, 3 runs (400 atoms): from 3 s (1 k-point) to 4 s (2 k-points) on one H100 GPU, summing to 12 s.", "r²SCAN DFPT permittivity and Born charges with their ground state (80 atoms, 16 k-points, further k-points of its own for the field's response): 51 s on 16 vCPUs (AMD EPYC).", "phono3py and FourPhonon, phonon Boltzmann transport with three-phonon scattering and randomly sampled four-phonon processes, after a fit of force constants to given forces (80 atoms, 90 three-phonon q-points): 21 min on 32 vCPUs (AMD EPYC).", "Together these used 21 vCPU-hours and 12 s of an H100."]}}